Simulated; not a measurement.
{"formula": "Mg5Cu3", "space_group": "P4/mmm", "property": "optical response and colour of a metal", "method": {"name": "r²SCAN", "program": "dft", "known_error": "In our tests on 21 metals, its reflectance near 633 nm missed the measured one by 4 percentage points in the median, but by 19 to 28 in copper, TiN and AuAl₂, and in an earlier test by 38 in VN."}, "notes": ["The spectrum is that of independent particles, without local fields or spin–orbit coupling. The free electrons' damping isn't calculated, but taken as 0.1 eV. The transitions between bands are smeared by 0.1 eV, and their lifetimes, which would smooth peaks and dips, are left out.", "A reflectance is a flat surface's at normal incidence, and the colour is that of its mirror reflection in daylight. They and ε are means over polarisations. The film is free-standing and has that mean ε, and the sunlight is AM1.5G. The sphere is far smaller than the wavelength, and a value for a range is a mean over photon energy.", "r²SCAN puts the filled d bands of Cu too high, so any transitions from them begin too low, in a true metal by some tenths of an eV.", "The lowest plasmon is taken as the first energy at which ε₁ rises through zero with an ε₂ under 2, or under 5 if that zero is sharp. The strongest peak of energy loss can lie far higher. Over 8 eV ε₁ often grazes zero, so the plasmon can be many eV wide, and another zero could have counted. Its energy hasn't been tested against measurement."], "values": {"unscreened_plasma_energy_of_free_electrons_eV": 7.48, "least_unscreened_plasma_energy_over_polarisations_eV": 7.09, "polarisation_of_plasmon_and_onset": "none, as they are those of the mean ε", "lowest_plasmon_eV": 11.9, "interband_onset_eV": null, "reflectance_percent": {"450 nm": 81, "550 nm": 79, "633 nm": 81, "650 nm": 80}, "permittivity_at_633_nm": {"ε1": -26, "ε2": 19}, "interband_ε2": {"0.5 eV": 32, "0.75 eV": 23, "1 eV": 32, "1.25 eV": 27, "1.5 eV": 25, "2 eV": 16, "3 eV": 5.1, "5 eV": 2.2}, "plasmonic_quality_−ε1/ε2_at_633_nm": 1.4, "colour_CIELAB": {"L*": 92, "a*": 1, "b*": -1, "C*": 1}, "sunlight_absorbed_by_an_opaque_piece_percent": 19, "daylight_through_a_10_nm_film_percent": 21, "width_of_hyperbolic_range_eV": 0.0, "absorption_of_a_small_sphere_in_water_um2_per_um3": {"400 to 700 nm": 10, "700 to 1350 nm": 3.0}, "mean_interband_ε2_from_800_to_2500_nm": 27}, "structure": {"cell": {"a": 3.162, "c": 13.526}, "sites": [["Mg", "1a", 0, 0, 0], ["Mg", "2g", 0, 0, 0.225], ["Mg", "2h", 0.5, 0.5, 0.3883], ["Cu", "1b", 0, 0, 0.5], ["Cu", "2h", 0.5, 0.5, 0.1127]], "relaxed_in": "r²SCAN", "starting_structure": "a calculated one from the Alexandria database"}, "ground_state": {"method": "r²SCAN", "program": "dft", "energy_above_hull_meV_per_atom": 48, "magnetic_order": "none"}, "notes_on_the_results": {"notes": ["The free electrons' plasma energy is 7.48 eV (7.7 across c and 7.1 along c). With the transitions between bands, the lowest plasmon lies at 11.90 eV, where the mean ε₁ rises through zero and ε₂, with the free electrons' part, is 0.52.", "Up to 8 eV, the mean ε₂ of the transitions between bands has a local peak of 32 at 1.0 eV. It is already over 1 at 0.3 eV, the lowest energy that is looked at, so no onset is given. A clear window, in which it stays under 1 just above the plasmon, is looked for only where the plasmon lies under 5 eV.", "At 633 nm, depending on the polarisation, it reflects 80% across c and 83% along c, a contrast of 2 points by the unrounded values.", "The absorption of a small sphere of it in water has no strong, clear peak between 0.5 and 5 eV, but rises to 233 μm² per μm³ by 5 eV. The sphere's plasmon needs ε₁ near −3.5 and a small ε₂."]}, "run_times": {"this_property": ["r²SCAN single point with independent-particle optics (8 atoms, 484 k-points, 242-point k-mesh for the optics, 96 bands, k·p interpolation between the k-points): 87 s on 4 vCPUs (AMD EPYC)."]}}